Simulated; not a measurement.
{"formula": "Ca2Mn3O8", "space_group": "C2/m", "property": "electronic permittivity and Born charges", "method": {"name": "HSE06 perturbation theory, with the ions held, on the structure from r²SCAN+U (U = 1.7 eV on Mn), in its magnetic order", "program": "dft", "known_error": "In our tests of HSE06 on 15 magnetic insulators, beside four in which it gave no value or didn't finish, the electronic permittivity was typically 6% from the measured one, and no crystal's mean error was much over 10%, except in two compounds of Eu, whose values were 20 and 51% too high."}, "notes": ["The indices and the reflectance, at normal incidence, hold well below the gap and above the vibrations, and the polarisability is by Clausius and Mossotti's relation. A single permittivity is a mean over directions, and the single index and the reflectance follow from the mean electronic permittivity. The principal indices are listed lowest first, and the birefringence is their spread.", "Tensors have x along a and y in the plane of a and b, and a Born tensor is that of the atom at its site's listed position, with a row for each direction of the field. An element's sites are numbered in the structure's order.", "The structure's stability wasn't tested in HSE06.", "The remaining notes are on the crystal's structure and ground state.", "In our tests on oxides, the gap in r²SCAN with a U missed measured ones by 0.5 eV on average, and was about as often too wide as too narrow.", "r²SCAN+U can choose the wrong magnetic order, or give one to a crystal that really has none."], "caution": "The crystal's structure or ground state is in some doubt; see the notes after the results.", "values": {"electronic_permittivity": 4.87, "refractive_index": 2.21, "principal_refractive_indices": [1.901, 2.317, 2.369], "birefringence": 0.468, "reflectance_below_the_gap": 0.141, "electronic_polarisability_Å3_per_formula_unit": 20.2, "electronic_permittivity_tensor": [[3.78, 0, -0.52], [0, 5.61, 0], [-0.52, 0, 5.2]], "born_charges_e": [{"site": "Ca", "mean": 2.64, "tensor": [[3.34, 0, 0.4], [0, 2.19, 0], [0.56, 0, 2.38]]}, {"site": "Mn1", "mean": 4.09, "tensor": [[3.12, 0, -1.87], [0, 3.84, 0], [-2.84, 0, 5.31]]}, {"site": "Mn2", "mean": 4.03, "tensor": [[1.63, 0, -0.54], [0, 5.96, 0], [-0.06, 0, 4.51]]}, {"site": "O1", "mean": -2.29, "tensor": [[-1.34, 0, 0.3], [0, -2.82, 0], [0.18, 0, -2.7]]}, {"site": "O2", "mean": -2.07, "tensor": [[-1.72, 0, 0.48], [0, -3.45, 0], [0.41, 0, -1.04]]}, {"site": "O3", "mean": -2.18, "tensor": [[-1.73, -0.63, 0.15], [-0.73, -1.9, 0.43], [0.16, 0.53, -2.91]]}]}, "structure": {"cell": {"a": 11.021, "b": 5.841, "c": 4.947, "beta": 109.66}, "sites": [["Ca", "4i", 0.2759, 0, 0.8347], ["Mn", "2a", 0, 0, 0], ["Mn", "4h", 0, 0.2588, 0.5], ["O", "4i", 0.0964, 0, 0.4024], ["O", "4i", 0.3973, 0, 0.5419], ["O", "8j", 0.1004, 0.2223, 0.8913]], "relaxed_in": "r²SCAN+U (U = 1.7 eV on Mn)", "starting_structure": "a measured one from the Crystallography Open Database"}, "ground_state": {"method": "r²SCAN+U", "program": "dft", "energy_above_hull_meV_per_atom": 0, "magnetic_order": "ferromagnetic", "kind_of_order_is_decided_in_this_method": false}, "notes_on_the_results": {"notes": ["The remaining notes are on the crystal's structure and ground state.", "The magnetic order is undecided, since the lowest states are too close to rank with confidence.", "The gap depends on the order: in r²SCAN+U and on the same k-points, another state, with opposed spins and no net moment, has a gap that is 0.08 eV wider."]}, "run_times": {"this_property": ["HSE06 single point (13 atoms, 30 k-points, spin-polarised): 78 s on 16 vCPUs (AMD EPYC).", "HSE06 DFPT permittivity and Born charges with their ground state (13 atoms, 30 k-points, spin-polarised): 8.5 min on 16 vCPUs (AMD EPYC).", "Together these used 2.6 vCPU-hours."]}}